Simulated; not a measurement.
{"formula": "Ba4Mo3O10", "space_group": "I4/mmm", "property": "surface energy and work function", "of": {"face": "(1 0 1)", "terminations": ["O, with Ba at 0.28 Å, O at 0.55 Å, Ba at 0.83 Å and O at 1.11 Å beneath it as cut", "Ba, with O at 0.37 Å beneath it as cut"]}, "method": {"name": "r²SCAN on a slab", "program": "dft", "known_error": "In our r²SCAN tests on four faces of Fe and Ni, work functions were 0.25 to 1.0 eV too low, and Fe's mean surface energy matched measurement; other magnets' are untested."}, "notes": ["The slab was started in the crystal's magnetic order, and no other was tried at the face.", "The surface stress is rough: in our test on one face of a metal, it went from 0.8 to 1.9 N/m with the mesh and the thickness.", "The moments are sizes, for each element's outermost atoms, however deep those lie. Each is within a sphere whose radius is about 0.4 of its atom's shortest bond, so a change in that bond at the face changes the value by that alone.", "The cut breaks 26.5 Ba–O (2.80 to 2.89 Å) and 5.0 Mo–O (2.04 Å) bonds per nm², for the two new faces together.", "The slab's two sides differ, so its energy and stress are their means, and any pair of numbers is in the order of the terminations.", "The slab's atoms weren't shaken in DFT, so any distortion that orders the orbitals at the face may have been missed. In our tests with a U on six faces whose ions have a choice of orbitals, shaking lowered two surface energies, by 12 and 23%.", "The slab is bare and stoichiometric. A learned potential (PET-OMat) chose its cut and starting positions, from which r²SCAN relaxed it, with its middle held. A reconstruction may have been missed, and no other thickness was tried.", "The remaining notes are on the crystal's structure and ground state.", "Without a U, r²SCAN can turn an insulating oxide or halide with moments into a metal.", "r²SCAN can give a metal moments that are too large, or that the real one lacks, and can choose the wrong order."], "caution": "Some of these results are doubtful; see the notes after them.", "values": {"mean_surface_energy_J_per_m2": 1.23, "work_function_eV": [1.47, 2.37], "mean_tensile_surface_stress_averaged_over_directions_N_per_m": 1.5, "outer_atoms_move_out_from_slab_middle_A": [{"O": -0.21}, {"Ba": -0.22}], "moment_within_spheres_of_topmost_atoms_μB": [{"Mo": 0.38}, {"Mo": 0.89}], "their_moment_within_spheres_in_the_crystal_μB": [{"Mo": 0.9}, {"Mo": 0.9}]}, "structure": {"cell": {"a": 4.046, "c": 29.723}, "sites": [["Ba", "4e", 0, 0, 0.2971], ["Ba", "4e", 0, 0, 0.4316], ["Mo", "2a", 0, 0, 0], ["Mo", "4e", 0, 0, 0.1375], ["O", "4c", 0, 0.5, 0], ["O", "4e", 0, 0, 0.0678], ["O", "4e", 0, 0, 0.2064], ["O", "8g", 0, 0.5, 0.1373]], "relaxed_in": "r²SCAN", "starting_structure": "a calculated one from the Alexandria database", "slab": {"atoms": 68, "thickness_A": 16.1, "surface_cell": {"a": 4.02, "b": 15.13, "gamma": 82.4}}}, "ground_state": {"method": "r²SCAN", "program": "dft", "energy_above_hull_meV_per_atom": 2, "magnetic_order": "antiferromagnetic"}, "notes_on_the_results": {"notes": ["The final run, on a finer mesh than the relaxation's, leaves forces of up to 0.08 eV/Å, so the moves are rough.", "In r²SCAN+U (U = 2.7 eV on Mo) the crystal is a metal. Here it's relaxed and cut without the U, which our slabs keep only for closed shells, or for magnets with a clear gap. The slab's d or f electrons may still have settled in other orbitals than the crystal's, which isn't checked directly.", "Another cut of this face gives 1.22 J/m², as the mean of its two sides.", "The remaining notes are on the crystal's structure and ground state.", "In its magnetic order, a distortion strains the crystal by up to 0.7%, which is averaged out in the structure that is given."]}, "run_times": {"this_property": ["The learned potential PET-OMat, first guess at the structure, which DFT may not use (34 atoms): 10 s on 4 vCPUs (AMD EPYC).", "The learned potential PET-OMat, screening and relaxations of candidate slabs, 4 runs: from 70 s (at most 96 atoms, 1 face) to 5.0 min (at most 167 atoms, 3 faces) on 16 vCPUs (AMD EPYC), summing to 10 min.", "r²SCAN relaxation in a fixed cell, 5 runs (spin-polarised, cell with vacuum): from 43 s (34 atoms, 45 k-points, 5 steps) to 12 min (68 atoms, 27 k-points, 10 steps) on 16 vCPUs (AMD EPYC), summing to 37 min.", "r²SCAN single point, 8 runs (spin-polarised): from 58 s (34 atoms, 98 k-points, cell with vacuum) to 10 min (68 atoms, 56 k-points, cell with vacuum) on 16 vCPUs (AMD EPYC), summing to 48 min.", "Together these used 25 vCPU-hours.", "These runs were for 5 cuts of its faces together."]}}